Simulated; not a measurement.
{"formula": "SnV2O6", "space_group": "P-31m", "property": "infrared spectrum", "method": {"name": "r²SCAN+U (U = 1 eV on V), from the harmonic vibrations at Γ and the Born charges, with those charges from Berry phases, and with the electronic permittivity in HSE06", "program": "dft", "known_error": "In our tests of r²SCAN on 200 measured infrared and Raman lines of 41 crystals, half of the frequencies were within 1.6% and nine in ten within 7%, soft ones worst, but no intensity was compared with a measurement; none of those tests was on a magnet or was in r²SCAN+U."}, "notes": ["By symmetry, the optical modes are 13Ag + 14Bg, seen in Raman spectra alone; and 12Au + 12Bu, seen in infrared spectra alone.", "Only a few kinds of bond are examined in naming a mode's motion, so it may also stretch others.", "The lines are at their harmonic, transverse frequencies. Stability away from Γ wasn't calculated. Intensities are areas, averaged over directions and for a mole of the formula as it's written. A relative one has the largest as 100, and is null where symmetry forbids the line. Brackets give the direction of the field that is absorbed. Only the main shares of the kinetic energy are given.", "HSE06, or a U, can also open a gap in a crystal that is really a metal, and an insulator's response then doesn't apply to it.", "The remaining notes are on the crystal's structure and ground state.", "Without a U, r²SCAN can turn an insulating oxide or halide with moments into a metal.", "r²SCAN can give a metal moments that are too large, or that the real one lacks, and can choose the wrong order."], "caution": "Some of these results are doubtful; see the notes after them.", "values": {"infrared_active_lines": 24, "strongest_line_cm-1": 302, "its_intensity_km_per_mol": 1986, "total_intensity_km_per_mol": 12702, "highest_polar_longitudinal_frequency_cm-1": 810, "lines": [{"frequency_cm-1": 103, "symmetry": "Ag", "relative_intensity": null, "raman_active": true, "kinetic_energy": "Sn 63%, V 29%"}, {"frequency_cm-1": 122, "symmetry": "Bg", "relative_intensity": null, "raman_active": true, "kinetic_energy": "V 53%, Sn 45%"}, {"frequency_cm-1": 144, "symmetry": "Ag", "relative_intensity": null, "raman_active": true, "kinetic_energy": "V 80%, O 16%"}, {"frequency_cm-1": 159, "symmetry": "Bg", "relative_intensity": null, "raman_active": true, "kinetic_energy": "Sn 58%, V 35%"}, {"frequency_cm-1": 184, "symmetry": "Bg", "relative_intensity": null, "raman_active": true, "kinetic_energy": "Sn 66%, V 26%"}, {"frequency_cm-1": 192, "symmetry": "Au (∥ b)", "relative_intensity": 0, "raman_active": false, "kinetic_energy": "V 73%, O 27%"}, {"frequency_cm-1": 196, "symmetry": "Bu (⊥ b)", "relative_intensity": 39, "raman_active": false, "kinetic_energy": "O 48%, Sn 44%"}, {"frequency_cm-1": 230, "symmetry": "Bu (⊥ b)", "relative_intensity": 9, "raman_active": false, "kinetic_energy": "V 56%, Sn 29%, O 15%"}, {"frequency_cm-1": 237, "symmetry": "Ag", "relative_intensity": null, "raman_active": true, "kinetic_energy": "O 56%, V 33%"}, {"frequency_cm-1": 241, "symmetry": "Bu (⊥ b)", "relative_intensity": 11, "raman_active": false, "kinetic_energy": "V 60%, Sn 29%"}, {"frequency_cm-1": 254, "symmetry": "Au (∥ b)", "relative_intensity": 28, "raman_active": false, "kinetic_energy": "Sn 59%, O 28%"}, {"frequency_cm-1": 270, "symmetry": "Au (∥ b)", "relative_intensity": 13, "raman_active": false, "kinetic_energy": "O 74%, V 24%"}, {"frequency_cm-1": 276, "symmetry": "Ag", "relative_intensity": null, "raman_active": true, "kinetic_energy": "O 76%, V 23%"}, {"frequency_cm-1": 277, "symmetry": "Bg", "relative_intensity": null, "raman_active": true, "kinetic_energy": "O 65%, V 34%"}, {"frequency_cm-1": 295, "symmetry": "Bg", "relative_intensity": null, "raman_active": true, "kinetic_energy": "O 84%"}, {"frequency_cm-1": 302, "symmetry": "Bu (⊥ b)", "relative_intensity": 100, "raman_active": false, "kinetic_energy": "O 71%, V 23%"}, {"frequency_cm-1": 310, "symmetry": "Au (∥ b)", "relative_intensity": 45, "raman_active": false, "kinetic_energy": "O 72%, V 28%"}, {"frequency_cm-1": 334, "symmetry": "Au (∥ b)", "relative_intensity": 51, "raman_active": false, "kinetic_energy": "O 62%, V 38%"}, {"frequency_cm-1": 335, "symmetry": "Bu (⊥ b)", "relative_intensity": 0, "raman_active": false, "kinetic_energy": "O 100%"}, {"frequency_cm-1": 336, "symmetry": "Bg", "relative_intensity": null, "raman_active": true, "kinetic_energy": "V 53%, O 41%"}, {"frequency_cm-1": 358, "symmetry": "Au (∥ b)", "relative_intensity": 1, "raman_active": false, "kinetic_energy": "O 56%, V 44%"}, {"frequency_cm-1": 373, "symmetry": "Ag", "relative_intensity": null, "raman_active": true, "kinetic_energy": "O 72%, V 28%"}, {"frequency_cm-1": 377, "symmetry": "Ag", "relative_intensity": null, "raman_active": true, "kinetic_energy": "O 49%, V 33%, Sn 17%"}, {"frequency_cm-1": 380, "symmetry": "Bg", "relative_intensity": null, "raman_active": true, "kinetic_energy": "O 52%, V 41%"}, {"frequency_cm-1": 388, "symmetry": "Bu (⊥ b)", "relative_intensity": 0, "raman_active": false, "kinetic_energy": "O 50%, V 35%, Sn 15%"}, {"frequency_cm-1": 418, "symmetry": "Bu (⊥ b)", "relative_intensity": 46, "raman_active": false, "kinetic_energy": "O 97%", "motion": "stretches V–O"}, {"frequency_cm-1": 419, "symmetry": "Ag", "relative_intensity": null, "raman_active": true, "kinetic_energy": "O 56%, V 42%"}, {"frequency_cm-1": 432, "symmetry": "Bg", "relative_intensity": null, "raman_active": true, "kinetic_energy": "O 93%"}, {"frequency_cm-1": 433, "symmetry": "Bu (⊥ b)", "relative_intensity": 15, "raman_active": false, "kinetic_energy": "O 88%", "motion": "stretches V–O"}, {"frequency_cm-1": 442, "symmetry": "Au (∥ b)", "relative_intensity": 61, "raman_active": false, "kinetic_energy": "O 91%", "motion": "stretches V–O"}, {"frequency_cm-1": 445, "symmetry": "Ag", "relative_intensity": null, "raman_active": true, "kinetic_energy": "O 98%"}, {"frequency_cm-1": 450, "symmetry": "Bg", "relative_intensity": null, "raman_active": true, "kinetic_energy": "O 95%", "motion": "stretches V–O"}, {"frequency_cm-1": 474, "symmetry": "Ag", "relative_intensity": null, "raman_active": true, "kinetic_energy": "O 96%", "motion": "stretches V–O"}, {"frequency_cm-1": 485, "symmetry": "Bg", "relative_intensity": null, "raman_active": true, "kinetic_energy": "O 95%", "motion": "stretches V–O"}, {"frequency_cm-1": 486, "symmetry": "Au (∥ b)", "relative_intensity": 32, "raman_active": false, "kinetic_energy": "O 71%, V 29%", "motion": "stretches V–O"}, {"frequency_cm-1": 494, "symmetry": "Bu (⊥ b)", "relative_intensity": 25, "raman_active": false, "kinetic_energy": "O 93%", "motion": "stretches V–O"}, {"frequency_cm-1": 502, "symmetry": "Ag", "relative_intensity": null, "raman_active": true, "kinetic_energy": "O 97%", "motion": "stretches V–O"}, {"frequency_cm-1": 523, "symmetry": "Bg", "relative_intensity": null, "raman_active": true, "kinetic_energy": "O 87%", "motion": "stretches V–O"}, {"frequency_cm-1": 528, "symmetry": "Au (∥ b)", "relative_intensity": 4, "raman_active": false, "kinetic_energy": "O 98%", "motion": "stretches V–O"}, {"frequency_cm-1": 560, "symmetry": "Bu (⊥ b)", "relative_intensity": 90, "raman_active": false, "kinetic_energy": "O 76%, V 24%", "motion": "stretches V–O"}, {"frequency_cm-1": 562, "symmetry": "Bg", "relative_intensity": null, "raman_active": true, "kinetic_energy": "O 93%", "motion": "stretches V–O"}, {"frequency_cm-1": 578, "symmetry": "Ag", "relative_intensity": null, "raman_active": true, "kinetic_energy": "O 92%", "motion": "stretches V–O"}, {"frequency_cm-1": 595, "symmetry": "Au (∥ b)", "relative_intensity": 23, "raman_active": false, "kinetic_energy": "O 98%", "motion": "stretches V–O"}, {"frequency_cm-1": 616, "symmetry": "Bu (⊥ b)", "relative_intensity": 24, "raman_active": false, "kinetic_energy": "O 92%", "motion": "stretches V–O"}, {"frequency_cm-1": 622, "symmetry": "Bg", "relative_intensity": null, "raman_active": true, "kinetic_energy": "O 81%, V 19%", "motion": "stretches V–O"}, {"frequency_cm-1": 628, "symmetry": "Ag", "relative_intensity": null, "raman_active": true, "kinetic_energy": "O 84%, V 16%", "motion": "stretches V–O"}, {"frequency_cm-1": 654, "symmetry": "Au (∥ b)", "relative_intensity": 6, "raman_active": false, "kinetic_energy": "O 98%", "motion": "stretches V–O"}, {"frequency_cm-1": 694, "symmetry": "Bg", "relative_intensity": null, "raman_active": true, "kinetic_energy": "O 95%", "motion": "stretches V–O"}, {"frequency_cm-1": 700, "symmetry": "Bu (⊥ b)", "relative_intensity": 11, "raman_active": false, "kinetic_energy": "O 97%", "motion": "stretches V–O"}, {"frequency_cm-1": 715, "symmetry": "Au (∥ b)", "relative_intensity": 3, "raman_active": false, "kinetic_energy": "O 96%", "motion": "stretches V–O"}, {"frequency_cm-1": 739, "symmetry": "Ag", "relative_intensity": null, "raman_active": true, "kinetic_energy": "O 100%", "motion": "stretches V–O"}]}, "structure": {"cell": {"a": 4.873, "c": 4.545}, "sites": [["Sn", "1a", 0, 0, 0], ["V", "2d", "1/3", "2/3", 0.5], ["O", "6k", 0.3454, 0, 0.2658]], "relaxed_in": "r²SCAN", "starting_structure": "a calculated one, made by putting other elements into a structure from the Materials Project or the Crystallography Open Database and relaxing it with the learned potential PET-OMat"}, "ground_state": {"method": "r²SCAN", "program": "dft", "energy_above_hull_meV_per_atom": 52, "magnetic_order": "ferromagnetic"}, "notes_on_the_results": {"notes": ["In r²SCAN the gap is under 0.3 eV, so the crystal was relaxed again in r²SCAN+U, with a U of 1 eV on V. These results are for that crystal, and the structure that is given is the one from which it began. The new cell is 0.7% larger, with the space group C2/c, and its gap on the k-mesh is 0.63 eV. Any axes, sites and symmetries in these results are that group's. In our tests HSE06's electronic permittivity was 5% below the measured one in MnO, and 7 to 25% below PBEsol+U's in four oxides.", "The second strongest line, at 560 cm⁻¹, is 90% as strong as the strongest, so a small error could make them change places.", "The Born charges, as means over directions and each element's atoms, are 5.23 for Sn, 5.16 for V and −2.59 for O. A line's dipole needn't follow from the mean Born charges, since their principal values run from 3.20 to 7.35 for V and from −4.01 to −1.07 for O.", "In r²SCAN+U the crystal relaxed again into space group C2/c. So the given structure's own values may differ.", "The crystal has no gap in r²SCAN, and a separate run found one of 1.25 eV in HSE06. That gap is without spin–orbit coupling, which could narrow or close it.", "The remaining notes are on the crystal's structure and ground state.", "A distortion to a lower symmetry strains the crystal by up to 1.2% and shifts atoms by up to 0.06 Å, which is averaged out in the structure that is given."]}, "run_times": {"this_property": ["r²SCAN+U single point, 8 runs (18 atoms, spin-polarised): from 11 s to 46 s (both of those: 45 k-points) on 4 vCPUs (AMD EPYC), summing to 3.4 min.", "r²SCAN+U single point (18 atoms, 256 k-points, spin-polarised): 13 s on 16 vCPUs (AMD EPYC).", "r²SCAN+U search for the lowest filling of the orbitals, 3 runs (18 atoms, 18 k-points, spin-polarised, light settings): 16 s to 3.0 min each on 4 vCPUs (AMD EPYC), summing to 4.3 min.", "r²SCAN+U relaxation, 4 runs (18 atoms, spin-polarised): from 8 s (96 k-points, 2 steps) to 32 s (96 k-points, 9 steps) on 16 vCPUs (AMD EPYC), summing to 78 s.", "r²SCAN+U single point with band energies, 2 runs (18 atoms, 245 k-points, spin-polarised): 12 s (bands at 25 k-points) and 29 s (bands at 195 k-points) on 16 vCPUs (AMD EPYC).", "r²SCAN+U finite-difference Γ-point phonons with their ground state (18 atoms, 245 k-points, spin-polarised): 24 min on 16 vCPUs (AMD EPYC).", "r²SCAN+U single point with Berry-phase polarisation, 28 runs (18 atoms, 288 k-points, spin-polarised): 95 s to 3.4 min each on 16 vCPUs (AMD EPYC), summing to 80 min.", "HSE06 single point (18 atoms, 45 k-points, spin-polarised): 3.1 min on 16 vCPUs (AMD EPYC).", "HSE06 DFPT permittivity and Born charges with their ground state (18 atoms, 45 k-points, spin-polarised): 30 min on 32 vCPUs (AMD EPYC).", "Together these used 46 vCPU-hours."]}}